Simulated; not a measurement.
{"formula": "Nb2NiB2", "space_group": "Cmmm", "property": "Bader charges", "method": {"name": "r²SCAN, with Bader's analysis of the density", "program": "our DFT code", "known_error": "In our tests on over 100 crystals, our DFT code's and VASP's mean charges of an element differed by 0.01 e in the median, and by about 0.3 e at most, in perchlorates, where our DFT code's match a calculation with all the electrons."}, "notes": ["A Bader charge is not an oxidation state: in a salt it's usually smaller, and in an alloy it also counts how the atoms share the space.", "Our own script averages the atoms' charges, and gives any maximum of the density on a bond between two like atoms of a non-metal or metalloid to those atoms.", "Electrons between the atoms, as in an electride, count as an atom's unless the density has a maximum there."], "caution": "The crystal's structure or ground state is in some doubt; see the notes after the results.", "structure": {"cell": {"a": 3.06, "b": 11.131, "c": 3.311}, "sites": [["Nb", "4i", 0, 0.1351, 0], ["Ni", "2c", 0.5, 0, 0.5], ["B", "4j", 0, 0.2924, 0.5]], "relaxed_in": "r²SCAN", "starting_structure": "a calculated one from the Open Quantum Materials Database"}, "values": {"mean_charges_e": {"Nb": 1.28, "Ni": -0.67, "B": -0.94}, "mean_basin_volumes_Å3": {"Nb": 12.5, "Ni": 13.6, "B": 8.9}}, "ground_state": {"method": "r²SCAN", "program": "our DFT code", "energy_above_hull_meV_per_atom": 77, "magnetic_order": "antiferromagnetic", "kind_of_order_is_decided_in_this_method": false}, "notes_on_the_results": {"notes": ["The remaining notes are on the crystal's structure and ground state.", "The magnetic order is undecided, since the lowest states are too close to rank with confidence. Only some starts reach its moments, and DFT often gives such a metal moments that the real one lacks, so this one's may not be real."]}, "run_times": {"this_property": ["Our DFT code, r²SCAN single point with Bader charges (10 atoms, 864 k-points, spin-polarised): 58 s on 16 vCPUs (AMD EPYC)."]}}